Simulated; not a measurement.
{"formula": "TaV2Sn", "space_group": "P4/mmm", "property": "optical response and colour of a metal", "method": {"name": "r²SCAN", "program": "dft", "known_error": "In our tests on 21 metals, its reflectance near 633 nm missed the measured one by 4 percentage points in the median, but by 19 to 28 in copper, TiN and AuAl₂, and in an earlier test by 38 in VN."}, "notes": ["The spectrum is that of independent particles, without local fields or spin–orbit coupling. The free electrons' damping isn't calculated, but taken as 0.1 eV. The transitions between bands are smeared by 0.1 eV, and their lifetimes, which would smooth peaks and dips, are left out.", "A reflectance is a flat surface's at normal incidence, and the colour is that of its mirror reflection in daylight. They and ε are means over polarisations. The film is free-standing and has that mean ε, and the sunlight is AM1.5G. The sphere is far smaller than the wavelength, and a value for a range is a mean over photon energy.", "These are the figures of the magnetic order that is given, and can change much with that order. The plasma energy and colour can be far off if the moments are false.", "The lowest plasmon is taken as the first energy at which ε₁ rises through zero with an ε₂ under 2, or under 5 if that zero is sharp. The strongest peak of energy loss can lie far higher. Over 8 eV ε₁ often grazes zero, so the plasmon can be many eV wide, and another zero could have counted. Its energy hasn't been tested against measurement.", "The remaining notes are on the crystal's structure and ground state.", "r²SCAN can give a metal moments that are too large, or that the real one lacks, and can choose the wrong order.", "r²SCAN's large moments on V made several metals' volumes over 5% too large in our tests."], "structure": {"cell": {"a": 3.351, "c": 5.998}, "sites": [["Ta", "1a", 0, 0, 0], ["V", "2h", 0.5, 0.5, 0.233], ["Sn", "1b", 0, 0, 0.5]], "relaxed_in": "r²SCAN", "starting_structure": "a calculated one from the Alexandria database"}, "values": {"unscreened_plasma_energy_of_free_electrons_eV": 2.58, "least_unscreened_plasma_energy_over_polarisations_eV": 2.44, "polarisation_of_plasmon_and_onset": "none, as they are those of the mean ε", "lowest_plasmon_eV": 18.78, "interband_onset_eV": null, "reflectance_percent": {"450 nm": 52, "550 nm": 56, "633 nm": 58, "650 nm": 58}, "permittivity_at_633_nm": {"ε1": 7.2, "ε2": 32}, "interband_ε2": {"0.5 eV": 41, "0.75 eV": 23, "1 eV": 31, "1.25 eV": 25, "1.5 eV": 31, "2 eV": 30, "3 eV": 19, "5 eV": 13}, "colour_CIELAB": {"L*": 79, "a*": 0, "b*": 4, "C*": 4}, "sunlight_absorbed_by_an_opaque_piece_percent": 45, "daylight_through_a_10_nm_film_percent": 16, "width_of_hyperbolic_range_eV": 0.0, "absorption_of_a_small_sphere_in_water_um2_per_um3": {"400 to 700 nm": 11, "700 to 1350 nm": 3.1}, "mean_interband_ε2_from_800_to_2500_nm": 28}, "ground_state": {"method": "r²SCAN", "program": "dft", "energy_above_hull_meV_per_atom": 42, "magnetic_order": "antiferromagnetic"}, "notes_on_the_results": {"notes": ["The free electrons' plasma energy is 2.58 eV (2.6 across c and 2.4 along c). The mean ε₁ first rises through zero at 0.31 eV, but with an ε₂ of 51 that is too damped to count as a plasmon. The lowest zero that is sharp, or has little loss, is the plasmon at 18.78 eV.", "Up to 8 eV, the mean ε₂ of the transitions between bands has local peaks of 44 at 0.4 eV and 32 at 1.8 eV. It is already over 1 at 0.3 eV, the lowest energy that is looked at, so no onset is given. A clear window, in which it stays under 1 just above the plasmon, is looked for only where the plasmon lies under 5 eV.", "At 633 nm, depending on the polarisation, it reflects 59% across c and 56% along c, a contrast of 4 points by the unrounded values.", "The absorption of a small sphere of it in water has no strong, clear peak between 0.5 and 5 eV, but rises to 40 μm² per μm³ by 5 eV. The sphere's plasmon needs ε₁ near −3.5 and a small ε₂.", "From 3.23 eV to 4.21 eV, ε₁ is negative for one polarisation and positive for another, and that is the widest of several such stretches. But to count as hyperbolic it has to be larger in size than ε₂ in both, and no such range is 0.05 eV wide. Within that stretch it comes nearest at 3.52 eV, where ε is −2.7 + 16i across c and 4.3 + 14i along c."]}, "run_times": {"this_property": ["r²SCAN single point with independent-particle optics (8 atoms, 640 k-points, 320-point k-mesh for the optics, 125 bands, k·p interpolation between the k-points, spin-polarised): 2.4 min on 4 vCPUs (AMD EPYC)."]}}